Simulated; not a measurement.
{"series": "Core levels after a step on hydroxylated hexagonal La₂O₃(0001), with 10.0 OH per nm²: first ZrL₄ binds at O–H and loses L as HL; and in this step H₂O replaces the grafted group's L with OH, releasing HL", "what_changes": "the ligand L", "about": "These values are gathered from the members' own records, and the series may have further members that aren't given here. A pair of members is compared in the methods that have both. The methods disagree on it if two put it in opposite orders, each by more than any stated margin, and it's otherwise too close to tell if one is within that margin. Signs are counted likewise. A percentage is null where the mean size is within the margin. Agreement between methods doesn't show that they're right.", "quantities": [{"quantity": "Zr 3d5/2 binding energy from the clean face's vacuum level, in eV", "methods_and_checks": ["Plane-wave PAW DFT in VASP 6.6.1, as the difference of total energies with and without a core hole, corrected on a surface for the hole's periodic images. Each functional takes the same structure, which r²SCAN+rVV10 in our DFT code relaxed, mostly from a learned potential's proposal. Each element's binding energies are tied to one measured line, so the functionals' agreement on their size shows little, and it's their changes between members that test them. The runs have a frozen core, and on our test molecules r²SCAN's 2p shifts of Al, Si, P and S were on average 6 to 7% larger than all-electron PySCF's, by up to 0.6 eV, and some metals' were off by as large a share or more. A small shift whose initial- and final-state parts nearly cancel can be off by a larger one. A member with unlike atoms of an element gives the sort that its note names. Unless the quantity names an element, that atom can be of another element from one member to the next, as the one that binds comes first. Outside metals each face has its own zero, its vacuum level, so a change of binding energy between faces includes that of their potentials, and spectra wouldn't show it as it stands. Members can differ in their site and coverage, and their own records have the known errors."], "members": [{"member": "NEtMe", "note": "3d5/2 of Zr in C6H17N2OZr, bonded to 2 N and O, and to 2 O of the surface; its own record has a doubt; its sort is unchecked against measurements. Its energy was slow to settle, as La₂O₃'s is without a hole too.", "r²SCAN": 184.42, "HSE06": 184.44, "PBEsol": 184.08}, {"member": "NMe₂", "note": "3d5/2 of Zr in C4H13N2OZr, bonded to 2 N and O, and to 3 O of the surface; its own record has a doubt; its sort is unchecked against measurements. Its energy was slow to settle, as La₂O₃'s is without a hole too.", "r²SCAN": 184.17, "HSE06": 184.17, "PBEsol": 183.84}], "agreement": {"margin": 0.1, "all methods": {"on_each_member's_sign": {"agree": 2, "disagree": 0}, "on_each_pair's_order": {"agree": 1, "disagree": 0}}, "HSE06 against r²SCAN": {"on_each_member's_sign": {"agree": 2, "disagree": 0}, "on_each_pair's_order": {"agree": 1, "disagree": 0}, "mean_difference": 0.01, "mean_absolute_difference_as_percent_of_the_mean_size": 0.0, "mean_absolute_difference_in_changes_between_members_as_percent_of_their_mean_size": 8.0}, "PBEsol against r²SCAN": {"on_each_member's_sign": {"agree": 2, "disagree": 0}, "on_each_pair's_order": {"agree": 1, "disagree": 0}, "mean_difference": -0.335, "mean_absolute_difference_as_percent_of_the_mean_size": 0.2, "mean_absolute_difference_in_changes_between_members_as_percent_of_their_mean_size": 4.0}}}, {"quantity": "O 1s binding energy from the clean face's vacuum level, in eV", "methods_and_checks": ["Plane-wave PAW DFT in VASP 6.6.1, as the difference of total energies with and without a core hole, corrected on a surface for the hole's periodic images. Each functional takes the same structure, which r²SCAN+rVV10 in our DFT code relaxed, mostly from a learned potential's proposal. Each element's binding energies are tied to one measured line, so the functionals' agreement on their size shows little, and it's their changes between members that test them. The runs have a frozen core, and on our test molecules r²SCAN's 2p shifts of Al, Si, P and S were on average 6 to 7% larger than all-electron PySCF's, by up to 0.6 eV, and some metals' were off by as large a share or more. A small shift whose initial- and final-state parts nearly cancel can be off by a larger one. A member with unlike atoms of an element gives the sort that its note names. Unless the quantity names an element, that atom can be of another element from one member to the next, as the one that binds comes first. Outside metals each face has its own zero, its vacuum level, so a change of binding energy between faces includes that of their potentials, and spectra wouldn't show it as it stands. Members can differ in their site and coverage, and their own records have the known errors."], "members": [{"member": "NEtMe", "note": "1s of O in C6H17N2OZr, bonded to H and Zr, and to La of the surface; its own record has a doubt; its sort is unchecked against measurements. Its energy was slow to settle, as La₂O₃'s is without a hole too.", "r²SCAN": 535.05, "HSE06": 535.03, "PBEsol": 535.05}, {"member": "NMe₂", "note": "1s of O in C4H13N2OZr, bonded to H and Zr; its own record has a doubt; its sort is unchecked against measurements. Its energy was slow to settle, as La₂O₃'s is without a hole too.", "r²SCAN": 534.29, "HSE06": 534.25, "PBEsol": 534.33}], "agreement": {"margin": 0.1, "all methods": {"on_each_member's_sign": {"agree": 2, "disagree": 0}, "on_each_pair's_order": {"agree": 1, "disagree": 0}}, "HSE06 against r²SCAN": {"on_each_member's_sign": {"agree": 2, "disagree": 0}, "on_each_pair's_order": {"agree": 1, "disagree": 0}, "mean_difference": -0.03, "mean_absolute_difference_as_percent_of_the_mean_size": 0.0, "mean_absolute_difference_in_changes_between_members_as_percent_of_their_mean_size": 2.6}, "PBEsol against r²SCAN": {"on_each_member's_sign": {"agree": 2, "disagree": 0}, "on_each_pair's_order": {"agree": 1, "disagree": 0}, "mean_difference": 0.02, "mean_absolute_difference_as_percent_of_the_mean_size": 0.0, "mean_absolute_difference_in_changes_between_members_as_percent_of_their_mean_size": 5.3}}}, {"quantity": "N 1s binding energy from the clean face's vacuum level, in eV", "methods_and_checks": ["Plane-wave PAW DFT in VASP 6.6.1, as the difference of total energies with and without a core hole, corrected on a surface for the hole's periodic images. Each functional takes the same structure, which r²SCAN+rVV10 in our DFT code relaxed, mostly from a learned potential's proposal. Each element's binding energies are tied to one measured line, so the functionals' agreement on their size shows little, and it's their changes between members that test them. The runs have a frozen core, and on our test molecules r²SCAN's 2p shifts of Al, Si, P and S were on average 6 to 7% larger than all-electron PySCF's, by up to 0.6 eV, and some metals' were off by as large a share or more. A small shift whose initial- and final-state parts nearly cancel can be off by a larger one. A member with unlike atoms of an element gives the sort that its note names. Unless the quantity names an element, that atom can be of another element from one member to the next, as the one that binds comes first. Outside metals each face has its own zero, its vacuum level, so a change of binding energy between faces includes that of their potentials, and spectra wouldn't show it as it stands. Members can differ in their site and coverage, and their own records have the known errors."], "members": [{"member": "NEtMe", "note": "1s of N in C6H17N2OZr, bonded to 2 C and Zr; its own record has a doubt; its sort is unchecked against measurements. Its energy was slow to settle, as La₂O₃'s is without a hole too.", "r²SCAN": 401.1, "HSE06": 401.14, "PBEsol": 401.24}, {"member": "NMe₂", "note": "1s of N in C4H13N2OZr, bonded to 2 C and Zr; its own record has a doubt; its sort is unchecked against measurements. Its energy was slow to settle, as La₂O₃'s is without a hole too.", "r²SCAN": 400.88, "HSE06": 400.92, "PBEsol": 401.03}], "agreement": {"margin": 0.1, "all methods": {"on_each_member's_sign": {"agree": 2, "disagree": 0}, "on_each_pair's_order": {"agree": 1, "disagree": 0}}, "HSE06 against r²SCAN": {"on_each_member's_sign": {"agree": 2, "disagree": 0}, "on_each_pair's_order": {"agree": 1, "disagree": 0}, "mean_difference": 0.04, "mean_absolute_difference_as_percent_of_the_mean_size": 0.0, "mean_absolute_difference_in_changes_between_members_as_percent_of_their_mean_size": 0.0}, "PBEsol against r²SCAN": {"on_each_member's_sign": {"agree": 2, "disagree": 0}, "on_each_pair's_order": {"agree": 1, "disagree": 0}, "mean_difference": 0.145, "mean_absolute_difference_as_percent_of_the_mean_size": 0.0, "mean_absolute_difference_in_changes_between_members_as_percent_of_their_mean_size": 4.5}}}, {"quantity": "C 1s binding energy from the clean face's vacuum level, in eV", "methods_and_checks": ["Plane-wave PAW DFT in VASP 6.6.1, as the difference of total energies with and without a core hole, corrected on a surface for the hole's periodic images. Each functional takes the same structure, which r²SCAN+rVV10 in our DFT code relaxed, mostly from a learned potential's proposal. Each element's binding energies are tied to one measured line, so the functionals' agreement on their size shows little, and it's their changes between members that test them. The runs have a frozen core, and on our test molecules r²SCAN's 2p shifts of Al, Si, P and S were on average 6 to 7% larger than all-electron PySCF's, by up to 0.6 eV, and some metals' were off by as large a share or more. A small shift whose initial- and final-state parts nearly cancel can be off by a larger one. A member with unlike atoms of an element gives the sort that its note names. Unless the quantity names an element, that atom can be of another element from one member to the next, as the one that binds comes first. Outside metals each face has its own zero, its vacuum level, so a change of binding energy between faces includes that of their potentials, and spectra wouldn't show it as it stands. Members can differ in their site and coverage, and their own records have the known errors."], "members": [{"member": "NEtMe", "note": "1s of C in C6H17N2OZr, bonded to 3 H and N; its own record has a doubt; its sort is unchecked against measurements. Its energy was slow to settle, as La₂O₃'s is without a hole too.", "r²SCAN": 289.25, "HSE06": 289.28, "PBEsol": 289.19}, {"member": "NMe₂", "note": "1s of C in C4H13N2OZr, bonded to 3 H and N; its own record has a doubt; its sort is unchecked against measurements. Its energy was slow to settle, as La₂O₃'s is without a hole too.", "r²SCAN": 289.17, "HSE06": 289.18, "PBEsol": 289.13}], "agreement": {"margin": 0.1, "all methods": {"on_each_member's_sign": {"agree": 2, "disagree": 0}, "on_each_pair's_order": {"agree": 0, "disagree": 0, "too_close_to_tell": 1}}, "HSE06 against r²SCAN": {"on_each_member's_sign": {"agree": 2, "disagree": 0}, "on_each_pair's_order": {"agree": 0, "disagree": 0, "too_close_to_tell": 1}, "mean_difference": 0.02, "mean_absolute_difference_as_percent_of_the_mean_size": 0.0, "mean_absolute_difference_in_changes_between_members_as_percent_of_their_mean_size": null}, "PBEsol against r²SCAN": {"on_each_member's_sign": {"agree": 2, "disagree": 0}, "on_each_pair's_order": {"agree": 0, "disagree": 0, "too_close_to_tell": 1}, "mean_difference": -0.05, "mean_absolute_difference_as_percent_of_the_mean_size": 0.0, "mean_absolute_difference_in_changes_between_members_as_percent_of_their_mean_size": null}}}, {"quantity": "shift from the substrate's own line, of a surface atom that the species has changed, in eV", "methods_and_checks": ["Plane-wave PAW DFT in VASP 6.6.1, as the difference of total energies with and without a core hole, corrected on a surface for the hole's periodic images. Each functional takes the same structure, which r²SCAN+rVV10 in our DFT code relaxed, mostly from a learned potential's proposal. Each element's binding energies are tied to one measured line, so the functionals' agreement on their size shows little, and it's their changes between members that test them. The runs have a frozen core, and on our test molecules r²SCAN's 2p shifts of Al, Si, P and S were on average 6 to 7% larger than all-electron PySCF's, by up to 0.6 eV, and some metals' were off by as large a share or more. A small shift whose initial- and final-state parts nearly cancel can be off by a larger one. A member with unlike atoms of an element gives the sort that its note names. Unless the quantity names an element, that atom can be of another element from one member to the next, as the one that binds comes first. Outside metals each face has its own zero, its vacuum level, so a change of binding energy between faces includes that of their potentials, and spectra wouldn't show it as it stands. Members can differ in their site and coverage, and their own records have the known errors."], "members": [{"member": "NEtMe", "note": "1s of surface O bonded to 3 La, and to Zr of the species; its own record has a doubt; its sort is unchecked against measurements. Its energy was slow to settle, as La₂O₃'s is without a hole too.", "r²SCAN": 1.08, "HSE06": 1.12, "PBEsol": 0.97}, {"member": "NMe₂", "note": "1s of surface O bonded to 2 La, and to Zr of the species; its own record has a doubt; its sort is unchecked against measurements. Its energy was slow to settle, as La₂O₃'s is without a hole too.", "r²SCAN": 0.34, "HSE06": 0.35, "PBEsol": 0.27}], "agreement": {"margin": 0.1, "all methods": {"on_each_member's_sign": {"agree": 2, "disagree": 0}, "on_each_pair's_order": {"agree": 1, "disagree": 0}}, "HSE06 against r²SCAN": {"on_each_member's_sign": {"agree": 2, "disagree": 0}, "on_each_pair's_order": {"agree": 1, "disagree": 0}, "mean_difference": 0.025, "mean_absolute_difference_as_percent_of_the_mean_size": 3.5, "mean_absolute_difference_in_changes_between_members_as_percent_of_their_mean_size": 4.1}, "PBEsol against r²SCAN": {"on_each_member's_sign": {"agree": 2, "disagree": 0}, "on_each_pair's_order": {"agree": 1, "disagree": 0}, "mean_difference": -0.09, "mean_absolute_difference_as_percent_of_the_mean_size": 12.7, "mean_absolute_difference_in_changes_between_members_as_percent_of_their_mean_size": 5.4}}}]}